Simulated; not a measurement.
{"formula": "Sr3Fe2O6", "space_group": "I4/mmm", "property": "electronic permittivity and Born charges", "method": {"name": "HSE06 perturbation theory, with the ions held, on the structure from r²SCAN+U (U = 2.5 eV on Fe), in its magnetic order and averaged over that order's domains", "program": "dft", "known_error": "In our tests of HSE06 on 15 magnetic insulators, beside four in which it gave no value or didn't finish, the electronic permittivity was typically 6% from the measured one, and no crystal's mean error was much over 10%, except in two compounds of Eu, whose values were 20 and 51% too high."}, "notes": ["The indices and the reflectance, at normal incidence, hold well below the gap and above the vibrations, and the polarisability is by Clausius and Mossotti's relation. A single permittivity is a mean over directions, and the single index and the reflectance follow from the mean electronic permittivity. The principal indices are listed lowest first, and the birefringence is their spread.", "Tensors have x along a and y in the plane of a and b, and a Born tensor is that of the atom at its site's listed position, with a row for each direction of the field. An element's sites are numbered in the structure's order.", "The structure's stability wasn't tested in HSE06.", "The remaining notes are on the crystal's structure and ground state.", "In our tests on oxides, the gap in r²SCAN with a U missed measured ones by 0.5 eV on average, and was about as often too wide as too narrow.", "r²SCAN+U can choose the wrong magnetic order, or give one to a crystal that really has none."], "caution": "The crystal's structure or ground state is in some doubt; see the notes after the results.", "structure": {"cell": {"a": 3.899, "c": 20.02}, "sites": [["Sr", "2a", 0, 0, 0], ["Sr", "4e", 0, 0, 0.1805], ["Fe", "4e", 0, 0, 0.3977], ["O", "4e", 0, 0, 0.3033], ["O", "8g", 0, 0.5, 0.0843]], "relaxed_in": "r²SCAN+U (U = 2.5 eV on Fe)", "starting_structure": "a calculated one from the Materials Project"}, "values": {"electronic_permittivity": 4.21, "refractive_index": 2.05, "principal_refractive_indices": [1.948, 2.102, 2.102], "birefringence": 0.154, "reflectance_below_the_gap": 0.119, "electronic_polarisability_Å3_per_formula_unit": 18.8, "electronic_permittivity_tensor": [[4.42, 0, 0], [0, 4.42, 0], [0, 0, 3.8]], "born_charges_e": [{"site": "Sr1", "mean": 2.55, "tensor": [[2.17, 0, 0], [0, 2.17, 0], [0, 0, 3.31]]}, {"site": "Sr2", "mean": 2.41, "tensor": [[2.36, 0, 0], [0, 2.36, 0], [0, 0, 2.52]]}, {"site": "Fe", "mean": 3.4, "tensor": [[4.09, 0, 0], [0, 4.09, 0], [0, 0, 2.02]]}, {"site": "O1", "mean": -2.15, "tensor": [[-1.79, 0, 0], [0, -1.79, 0], [0, 0, -2.86]]}, {"site": "O2", "mean": -2.47, "tensor": [[-3.69, 0, 0], [0, -2.05, 0], [0, 0, -1.67]]}]}, "ground_state": {"method": "r²SCAN+U", "program": "dft", "energy_above_hull_meV_per_atom": 0, "magnetic_order": "antiferromagnetic"}, "notes_on_the_results": {"notes": ["The remaining notes are on the crystal's structure and ground state.", "Learned potentials relaxed some other structures of this formula and put them higher, and DFT didn't calculate them, so one may still be lower."]}, "run_times": {"this_property": ["HSE06 single point (22 atoms, 24 k-points, spin-polarised): 1.9 min on 16 vCPUs (AMD EPYC).", "HSE06 DFPT permittivity and Born charges with their ground state (22 atoms, 24 k-points, spin-polarised): 16 min on 16 vCPUs (AMD EPYC).", "Together these used 4.7 vCPU-hours."]}}